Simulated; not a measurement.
{"formula": "NiCuSb2", "space_group": "P-3m1", "property": "phonon-limited electrical resistivity", "method": {"name": "Harmonic phonons and their coupling to the electrons by linear response in PBEsol, with spin–orbit coupling, and then the Boltzmann equation, whose result our own script scales to the converged plasma energy", "program": "dft", "known_error": "In our tests on 16 heavy metals it gave 0.6 to 1.3 times the measured resistivities, and typically 0.85 times."}, "notes": ["The mesh of phonons stands for a supercell 12 Å wide. The electrons' smearing of 0.4 eV, with which the phonons were calculated, can hide a weak charge-density wave. For the sums over the Fermi surface, the phonons and their coupling were interpolated onto a much denser mesh.", "The resistivity that is given without an axis is the inverse of the conductivity's mean over directions, the mean free path is a mean too, and the plasma energy a root mean square.", "In our tests on 19 superconductors, which were without spin–orbit coupling, λ in PBEsol missed the value inferred from experiment by a factor of 1.4 on average.", "It's in PBEsol since we don't run r²SCAN's linear response with spin–orbit coupling."], "caution": "Some of these results are doubtful; see the notes after them.", "values": {"resistivity_300K_microohm_cm": 8.8, "resistivity_by_axis_300K_microohm_cm": {"a": 7.6, "c": 13}, "resistivity_rise_300K_percent_per_K": 0.35, "resistivity_77K_microohm_cm": 1.6, "resistivity_of_8nm_wire_along_best_of_three_axes_300K_microohm_cm": 20, "current_weighted_mean_free_path_300K_nm": 14, "drude_lifetime_300K_fs": 14, "electronic_thermal_conductivity_by_wiedemann_franz_300K_W_per_m_K": 83, "plasma_energy_eV": 6.2, "plasma_energy_by_axis_eV": {"a": 6.6, "c": 5.2}, "root_mean_square_fermi_speed_1e6_m_per_s": 0.85, "states_of_both_spins_at_fermi_level_per_eV_per_atom": 0.37, "electron_phonon_coupling_lambda": 0.29, "transport_electron_phonon_coupling": 0.3, "phonon_energy_below_which_half_of_the_transport_coupling_lies_meV": 14, "phonon_energy_below_which_half_of_the_resistivity_at_77K_lies_meV": 12}, "structure": {"cell": {"a": 4.064, "c": 5.109}, "sites": [["Ni", "1a", 0, 0, 0], ["Cu", "1b", 0, 0, 0.5], ["Sb", "2d", "1/3", "2/3", 0.2255]], "relaxed_in": "r²SCAN", "starting_structure": "a measured one from the Crystallography Open Database"}, "ground_state": {"method": "r²SCAN", "program": "dft", "energy_above_hull_meV_per_atom": 14, "magnetic_order": "none"}, "notes_on_the_results": {"notes": ["The values aren't for the structure given, but for the one to which it relaxes again in PBEsol without spin–orbit coupling, where its volume is 2.2% smaller.", "In μΩ cm, the resistivity is 1207 times the transport coupling, λ_tr, over the square of the plasma energy in eV, times 0.97 for how fully 300 K excites the phonons, and times 0.97 for the rest: the current favours the states that scatter least, and the bands change within kT of the Fermi level. The rise with temperature and the value at 77 K are by Ziman's formula, which at 77 K lay 10 to 80% above the full Boltzmann equation in our tests.", "The wire is a square one along a, the best of three directions at right angles, whose walls scatter every electron diffusely. Wires in other directions may differ: in our two tests on cubic metals, they gave up to 7% more in NiAl, and about twice as much in ReO₃.", "The mean free path isn't scaled to the converged plasma energy, and its convergence with the mesh for the Fermi surface wasn't checked. With an eighth of the points on the mesh for the Fermi surface, the resistivity comes out 1% lower, and the wire's differs by 1%. The full mesh's density of states is within 3% of the converged one. The phonons' own mesh wasn't refined. At q = (0.5, 0, 0) and q = (0.5, 0, 0.5) in the reciprocal axes of the cell that is given, where a distortion would double the primitive cell, the phonons are merely interpolated, so an instability there could be missed."]}, "run_times": {"this_property": ["PBEsol single point (4 atoms, 144 k-points): 4 s on 4 vCPUs (AMD EPYC).", "PBEsol relaxation (4 atoms, 486 k-points, 6 steps): 10 s on 4 vCPUs (AMD EPYC).", "PBEsol relaxation (4 atoms, 3,757 k-points, 5 steps): 12 s on 16 vCPUs (AMD EPYC).", "PBEsol+SOC DFPT electron–phonon coupling with its ground state, Boltzmann resistivity and Eliashberg equations (4 atoms, 486 k-points, 18-point q-mesh, 9,216-point fine k- and q-mesh): 42 min on 60 vCPUs (Intel Xeon).", "Together these used 42 vCPU-hours."]}}